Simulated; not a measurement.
{"material": "Sc₃In on N-terminated diamond(110)", "family": "contacts to diamond", "design": {"semiconductor": "diamond", "face": "(110)", "contact": "Sc3In", "termination": "N"}, "name": "Sc₃In on N-terminated diamond(110)", "semiconductor": "diamond", "semiconductor_face": "(110)", "contact": "Sc3In", "contact_structure": "relaxed from COD 2310365", "contact_space_group": "P6_3/mmc", "spin": "none, so any magnetic order is left out", "terminating_element": "N", "segregated_element": null, "method": "Periodic cells of alternating semiconductor and contact, each with two interfaces and its own orientation of the contact, which takes the strain. The learned potential PET-MAD chose each cell's endings and arrangement. Our DFT code then relaxed all but the semiconductor's middle in r²SCAN (PAW, 480 eV). A barrier joins r²SCAN's Fermi level to the bulk's HSE06 band edges through the electrostatic potential in that middle, with spin–orbit coupling in the valence edge. It and the interface energy are means of the cell's two interfaces. The interface energy is against the bulk semiconductor and the strained contact, whose strain energy is the learned potential's, at the chemical potentials given, which are in the middle of any range that is left free, and against the pure element for any added atoms. That with no reservoir has each cell at the potentials that favour it least, of those that the two crystals allow. A relaxation has settled once its forces are under 0.12 eV/Å and the next step promises under 0.03 eV, or once they are under 0.35 eV/Å and two steps have gained under 0.03 eV.", "check_against_measurements": {"summary": "This method failed its comparison with measurements on such contacts. Against published hole barriers of 38 contacts on bare or terminated diamond, it was 0.62 eV off (root mean square), and 0.31 eV too high on average. The difference between two contacts or terminations was 0.66 eV off, which ties with the 0.67 eV of predicting none. Compounds and interface energies are unchecked. That comparison came before terminated faces were made to keep their order, and a rerun of most of those cases was no better. The calculated gap is 5.30 eV, against a measured 5.47 (as quoted by Baumann and Nemanich, Journal of Applied Physics 83, 2072, 1998). So these values are this method's, and aren't known to be a real contact's.", "properties": {}}, "notes": ["with one cell, the barrier is that of the arrangement found, and another search could give a different one", "every interface is clean and at 0 K; the search lets the outer 3 to 4 Å of each crystal mix, which for a reactive metal can take up most or all of the contact, as that may be only 11 Å thick", "the search is short and can miss the lowest arrangement, and the barriers have no image lowering or band bending", "the k-mesh is shifted to leave out the zone's centre, so states at a band's very edge aren't sampled; a negative barrier means that the Fermi level lies in the band, and its size is rough", "VASP supplied the band edges' small steps from the k-mesh to the true extrema, and the spin–orbit shift", "each face has one terminating atom for each of its outer atoms, and the search favoured arrangements that keep that layer on it under the contact"], "electron_barrier_eV": 2.27, "hole_barrier_eV": 3.02, "hse06_band_gap_eV": 5.3, "interface_energy_J_per_m2": 3.63, "interface_energy_with_no_reservoir_J_per_m2": 3.77, "values_are": "means over the cells", "cells_without_a_result": 0, "barrier_standard_error_eV": 0.17, "barrier_standard_error_is": "from the 0.17 eV by which such a contact's cells usually scatter", "chemical_potentials_against_the_elements_eV": {"C": 0.0, "Sc": -0.24, "In": -0.73}, "cells": [{"contact_face": "(11-20)", "contact_strains_percent": [-2.7, -4.2], "area_angstrom2": 53.8, "formula": "C168In8N24Sc28", "electron_barrier_eV": 2.27, "hole_barrier_eV": 3.02, "interface_energy_J_per_m2": 3.63, "k_mesh": [6, 4, 1], "largest_force_eV_per_angstrom": 0.309, "relaxation_settled": true, "thickest_mixed_layer_angstrom": 0.0, "contact_atoms": 36, "contact_atoms_over_3.6_angstrom_from_the_semiconductors": 28, "structure_from_the_learned_potential": {"lattice_angstrom": [[5.035, 0.0, 0.0], [0.0, 10.682, 0.0], [1.26, 0.006, 36.062]], "species": ["Sc", "In", "Sc", "In", "Sc", "Sc", "Sc", "Sc", "N", "N", "N", "N", "N", "N", "N", "N", "N", "N", "N", "N", "C", "C", "C", "C", "C", "C", "C", "C", "C", "C", "C", "C", "C", "C", "C", "C", "C", "C", "C", "C", "C", "C", "C", "C", "C", "C", "C", "C", "C", "C", "C", "C", "C", "C", "C", "C", "C", "C", "C", "C", "C", "C", "C", "C", "C", "C", "C", "C", "C", "C", "C", "C", "C", "C", "C", "C", "C", "C", "C", "C", "C", "C", "C", "C", "C", "C", "C", "C", "C", "C", "C", "C", "C", "C", "C", "C", "C", "C", "C", "C", "C", "C", "C", "C", "C", "C", "C", "C", "C", "C", "C", "C", "C", "C", "C", "C", "C", "C", "C", "C", "C", "C", "C", "C", "C", "C", "C", "C", "C", "C", "C", "C", "C", "C", "C", "C", "C", "C", "C", "C", "C", "C", "C", "C", "C", "C", "C", "C", "C", "C", "C", "C", "C", "C", "C", "C", "C", "C", "C", "C", "C", "C", "C", "C", "C", "C", "C", "C", "C", "C", "C", "C", "C", "C", "C", "C", "C", "C", "C", "C", "C", "C", "C", "C", "C", "C", "C", "C", "N", "N", "N", "N", "N", "N", "N", "N", "N", "N", "N", "N", "Sc", "Sc", "Sc", "Sc", "In", "Sc", "In", "Sc", "Sc", "Sc", "Sc", "Sc", "In", "In", "Sc", "Sc", "Sc", "Sc", "Sc", "Sc", "In", "In", "Sc", "Sc", "Sc", "Sc", "Sc", "Sc"], "cartesian_positions_angstrom": [[3.294, 1.302, -13.148], [1.013, 9.907, -13.128], [0.854, 4.172, -13.096], [3.482, 6.295, -12.967], [3.895, 9.312, -11.108], [0.438, 1.438, -10.958], [1.117, 6.725, -10.941], [3.227, 4.002, -10.888], [1.668, 5.056, -9.569], [4.692, 2.967, -9.555], [0.257, 10.094, -9.546], [1.204, 9.051, -9.462], [4.797, 6.483, -9.423], [3.827, 1.867, -9.374], [3.82, 5.525, -9.367], [3.434, 8.652, -9.344], [2.524, 2.548, -9.336], [2.5, 6.172, -9.339], [1.57, 1.598, -9.343], [2.545, 9.682, -9.323], [1.318, 4.404, -8.277], [5.027, 3.621, -8.272], [0.101, 0.046, -8.232], [3.869, 0.895, -8.186], [4.927, 7.183, -8.187], [1.161, 8.047, -8.188], [2.605, 10.633, -8.138], [3.799, 4.507, -8.141], [1.396, 0.87, -8.142], [2.55, 3.53, -8.132], [3.649, 7.995, -8.125], [2.415, 7.086, -8.119], [0.026, 2.671, -6.972], [1.238, 5.334, -6.964], [0.004, 9.797, -6.949], [5.005, 6.241, -6.94], [3.821, 1.775, -6.924], [1.236, 8.908, -6.926], [1.31, 1.779, -6.92], [3.754, 8.902, -6.9], [2.53, 9.78, -6.89], [3.751, 5.353, -6.899], [2.464, 6.218, -6.892], [2.56, 2.661, -6.901], [0.007, 3.561, -5.686], [1.254, 4.444, -5.685], [0.002, -0.002, -5.667], [5.024, 7.116, -5.661], [2.518, 10.684, -5.649], [1.24, 8.017, -5.662], [1.26, 0.891, -5.656], [3.767, 8.004, -5.653], [3.791, 0.893, -5.666], [3.767, 4.444, -5.659], [2.491, 7.122, -5.649], [2.521, 3.552, -5.661], [-0.002, 2.669, -4.414], [-0.003, 9.785, -4.407], [1.26, 5.34, -4.412], [5.035, 6.222, -4.409], [1.253, 8.902, -4.405], [1.259, 1.785, -4.408], [3.777, 1.782, -4.404], [3.78, 5.336, -4.407], [2.516, 6.227, -4.402], [3.772, 8.898, -4.406], [2.517, 9.789, -4.397], [2.517, 2.673, -4.403], [0.0, 7.121, -3.147], [3.777, 4.451, -3.147], [0.0, 0.0, -3.147], [3.777, 8.011, -3.147], [0.0, 3.561, -3.147], [3.777, 0.89, -3.147], [2.518, 7.121, -3.147], [1.259, 4.451, -3.147], [2.518, 0.0, -3.147], [1.259, 8.011, -3.147], [2.518, 3.561, -3.147], [1.259, 0.89, -3.147], [1.259, 8.902, -1.888], [0.0, 6.231, -1.888], [1.259, 1.78, -1.888], [0.0, 9.792, -1.888], [1.259, 5.341, -1.888], [0.0, 2.67, -1.888], [3.777, 8.902, -1.888], [2.518, 6.231, -1.888], [3.777, 1.78, -1.888], [2.518, 9.792, -1.888], [3.777, 5.341, -1.888], [2.518, 2.67, -1.888], [2.518, 0.0, -0.629], [1.259, 8.011, -0.629], [2.518, 3.561, -0.629], [1.259, 0.89, -0.629], [2.518, 7.121, -0.629], [1.259, 4.451, -0.629], [0.0, 0.0, -0.629], [3.777, 8.011, -0.629], [0.0, 3.561, -0.629], [3.777, 0.89, -0.629], [0.0, 7.121, -0.629], [3.777, 4.451, -0.629], [3.777, 1.78, 0.629], [2.518, 9.792, 0.629], [3.777, 5.341, 0.629], [2.518, 2.67, 0.629], [3.777, 8.902, 0.629], [2.518, 6.231, 0.629], [1.259, 1.78, 0.629], [0.0, 9.792, 0.629], [1.259, 5.341, 0.629], [0.0, 2.67, 0.629], [1.259, 8.902, 0.629], [0.0, 6.231, 0.629], [0.0, 3.561, 1.888], [3.777, 0.89, 1.888], [0.0, 7.121, 1.888], [3.777, 4.451, 1.888], [0.0, 0.0, 1.888], [3.777, 8.011, 1.888], [2.518, 3.561, 1.888], [1.259, 0.89, 1.888], [2.518, 7.121, 1.888], [1.259, 4.451, 1.888], [2.518, 0.0, 1.888], [1.259, 8.011, 1.888], [1.259, 5.341, 3.147], [0.0, 2.67, 3.147], [1.259, 8.902, 3.147], [0.0, 6.231, 3.147], [1.259, 1.78, 3.147], [0.0, 9.792, 3.147], [3.777, 5.341, 3.147], [2.518, 2.67, 3.147], [3.777, 8.902, 3.147], [2.518, 6.231, 3.147], [3.777, 1.78, 3.147], [2.518, 9.792, 3.147], [3.766, 0.889, 4.397], [3.778, 4.449, 4.395], [3.778, 8.013, 4.405], [2.515, 7.121, 4.405], [2.517, 3.559, 4.407], [5.038, 3.56, 4.402], [0.01, 7.124, 4.405], [-0.004, 10.689, 4.401], [1.254, 0.887, 4.414], [1.267, 4.445, 4.414], [2.512, 0.002, 4.415], [1.262, 8.013, 4.415], [3.755, 1.772, 5.65], [3.783, 5.338, 5.658], [3.785, 8.901, 5.66], [2.505, 2.674, 5.66], [5.023, 2.667, 5.65], [2.524, 6.232, 5.656], [0.02, 6.23, 5.66], [1.247, 1.786, 5.664], [5.031, 9.798, 5.652], [1.264, 5.339, 5.673], [1.265, 8.902, 5.682], [2.507, 9.785, 5.684], [3.718, 0.873, 6.892], [3.792, 4.438, 6.899], [3.811, 8.004, 6.895], [5.008, 0.018, 6.897], [5.007, 3.554, 6.902], [2.5, 3.563, 6.924], [2.562, 7.117, 6.916], [0.041, 7.115, 6.924], [1.227, 0.902, 6.936], [1.261, 4.45, 6.951], [2.493, 10.671, 6.966], [1.286, 8.019, 6.969], [3.659, 1.736, 8.117], [4.896, 2.641, 8.12], [2.641, 6.212, 8.139], [0.011, 9.851, 8.137], [3.843, 5.288, 8.151], [3.8, 8.867, 8.135], [2.415, 2.699, 8.18], [1.146, 1.836, 8.192], [0.079, 6.227, 8.188], [1.351, 5.386, 8.238], [2.562, 9.737, 8.274], [1.234, 8.959, 8.272], [3.796, 4.335, 9.336], [3.758, 0.824, 9.338], [2.821, 6.939, 9.342], [4.687, 3.304, 9.344], [3.78, 7.883, 9.344], [0.036, 0.179, 9.371], [0.044, 7.205, 9.372], [1.021, 1.124, 9.421], [2.454, 3.705, 9.453], [1.518, 4.746, 9.548], [0.911, 8.3, 9.553], [2.928, 10.392, 9.562], [4.477, 9.347, 10.887], [2.379, 1.39, 10.935], [1.688, 6.793, 10.961], [0.131, 3.973, 11.104], [4.744, 0.961, 12.957], [2.112, 9.52, 13.095], [2.276, 4.575, 13.121], [4.554, 6.644, 13.156], [4.754, 3.76, 14.545], [2.2, 1.765, 14.443], [4.664, 9.123, 14.822], [2.124, 7.144, 14.88], [4.687, 6.335, 16.417], [2.171, 9.905, 16.378], [2.214, 4.432, 16.3], [4.702, 1.12, 16.274], [4.703, 9.078, 18.001], [2.177, 7.156, 18.053], [4.707, 3.736, 18.054], [2.18, 1.816, 18.007], [4.687, 0.994, 19.638], [2.17, 4.562, 19.677], [2.212, 9.775, 19.756], [4.699, 6.457, 19.783], [4.662, 3.779, 21.235], [2.124, 1.803, 21.181], [4.752, 9.101, 21.504], [2.198, 7.103, 21.607]]}, "structure_relaxed_in_r2scan": {"lattice_angstrom": [[5.035, 0.0, 0.0], [0.0, 10.682, 0.0], [1.239, 0.046, 36.198]], "species": ["Sc", "In", "Sc", "In", "Sc", "Sc", "Sc", "Sc", "N", "N", "N", "N", "N", "N", "N", "N", "N", "N", "N", "N", "C", "C", "C", "C", "C", "C", "C", "C", "C", "C", "C", "C", "C", "C", "C", "C", "C", "C", "C", "C", "C", "C", "C", "C", "C", "C", "C", "C", "C", "C", "C", "C", "C", "C", "C", "C", "C", "C", "C", "C", "C", "C", "C", "C", "C", "C", "C", "C", "C", "C", "C", "C", "C", "C", "C", "C", "C", "C", "C", "C", "C", "C", "C", "C", "C", "C", "C", "C", "C", "C", "C", "C", "C", "C", "C", "C", "C", "C", "C", "C", "C", "C", "C", "C", "C", "C", "C", "C", "C", "C", "C", "C", "C", "C", "C", "C", "C", "C", "C", "C", "C", "C", "C", "C", "C", "C", "C", "C", "C", "C", "C", "C", "C", "C", "C", "C", "C", "C", "C", "C", "C", "C", "C", "C", "C", "C", "C", "C", "C", "C", "C", "C", "C", "C", "C", "C", "C", "C", "C", "C", "C", "C", "C", "C", "C", "C", "C", "C", "C", "C", "C", "C", "C", "C", "C", "C", "C", "C", "C", "C", "C", "C", "C", "C", "C", "C", "C", "C", "N", "N", "N", "N", "N", "N", "N", "N", "N", "N", "N", "N", "Sc", "Sc", "Sc", "Sc", "In", "Sc", "In", "Sc", "Sc", "Sc", "Sc", "Sc", "In", "In", "Sc", "Sc", "Sc", "Sc", "Sc", "Sc", "In", "In", "Sc", "Sc", "Sc", "Sc", "Sc", "Sc"], "cartesian_positions_angstrom": [[3.308, 1.361, -13.191], [1.04, 9.891, -13.137], [0.876, 4.043, -13.174], [3.508, 6.22, -13.005], [3.835, 9.414, -11.127], [0.479, 1.453, -11.0], [1.102, 6.709, -10.961], [3.228, 3.966, -10.95], [1.661, 5.044, -9.579], [4.695, 2.97, -9.553], [0.264, 10.11, -9.551], [1.19, 9.032, -9.445], [4.8, 6.472, -9.421], [3.827, 1.861, -9.369], [3.822, 5.506, -9.369], [3.42, 8.638, -9.376], [2.534, 2.552, -9.334], [2.51, 6.16, -9.35], [1.575, 1.604, -9.344], [2.52, 9.675, -9.348], [1.31, 4.404, -8.284], [5.017, 3.615, -8.269], [0.1, 0.057, -8.244], [3.868, 0.904, -8.195], [4.922, 7.183, -8.198], [1.155, 8.053, -8.201], [2.591, 10.631, -8.155], [3.796, 4.519, -8.15], [1.388, 0.879, -8.142], [2.548, 3.527, -8.145], [3.642, 7.99, -8.139], [2.407, 7.081, -8.137], [0.033, 2.676, -6.964], [1.23, 5.332, -6.97], [0.004, 9.798, -6.965], [5.002, 6.247, -6.941], [3.819, 1.774, -6.918], [1.241, 8.904, -6.927], [1.309, 1.782, -6.917], [3.749, 8.905, -6.912], [2.532, 9.787, -6.898], [3.75, 5.362, -6.902], [2.46, 6.221, -6.9], [2.558, 2.667, -6.898], [0.008, 3.562, -5.678], [1.25, 4.449, -5.69], [0.005, -0.001, -5.68], [5.029, 7.116, -5.666], [2.524, 10.686, -5.658], [1.247, 8.012, -5.659], [1.269, 0.897, -5.661], [3.775, 8.009, -5.663], [3.794, 0.888, -5.659], [3.777, 4.454, -5.662], [2.502, 7.125, -5.654], [2.526, 3.565, -5.658], [0.004, 2.667, -4.41], [0.001, 9.793, -4.411], [1.251, 5.337, -4.414], [5.032, 6.231, -4.405], [1.254, 8.903, -4.405], [1.261, 1.778, -4.402], [3.785, 1.78, -4.406], [3.776, 5.34, -4.406], [2.508, 6.229, -4.404], [3.775, 8.9, -4.404], [2.517, 9.794, -4.403], [2.521, 2.669, -4.404], [0.0, 7.121, -3.147], [3.777, 4.451, -3.147], [0.0, 0.0, -3.147], [3.777, 8.011, -3.147], [0.0, 3.561, -3.147], [3.777, 0.89, -3.147], [2.518, 7.121, -3.147], [1.259, 4.451, -3.147], [2.518, 0.0, -3.147], [1.259, 8.011, -3.147], [2.518, 3.561, -3.147], [1.259, 0.89, -3.147], [1.259, 8.902, -1.888], [0.0, 6.231, -1.888], [1.259, 1.78, -1.888], [0.0, 9.792, -1.888], [1.259, 5.341, -1.888], [0.0, 2.67, -1.888], [3.777, 8.902, -1.888], [2.518, 6.231, -1.888], [3.777, 1.78, -1.888], [2.518, 9.792, -1.888], [3.777, 5.341, -1.888], [2.518, 2.67, -1.888], [2.518, 0.0, -0.629], [1.259, 8.011, -0.629], [2.518, 3.561, -0.629], [1.259, 0.89, -0.629], [2.518, 7.121, -0.629], [1.259, 4.451, -0.629], [0.0, 0.0, -0.629], [3.777, 8.011, -0.629], [0.0, 3.561, -0.629], [3.777, 0.89, -0.629], [0.0, 7.121, -0.629], [3.777, 4.451, -0.629], [3.777, 1.78, 0.629], [2.518, 9.792, 0.629], [3.777, 5.341, 0.629], [2.518, 2.67, 0.629], [3.777, 8.902, 0.629], [2.518, 6.231, 0.629], [1.259, 1.78, 0.629], [0.0, 9.792, 0.629], [1.259, 5.341, 0.629], [0.0, 2.67, 0.629], [1.259, 8.902, 0.629], [0.0, 6.231, 0.629], [0.0, 3.561, 1.888], [3.777, 0.89, 1.888], [0.0, 7.121, 1.888], [3.777, 4.451, 1.888], [0.0, 0.0, 1.888], [3.777, 8.011, 1.888], [2.518, 3.561, 1.888], [1.259, 0.89, 1.888], [2.518, 7.121, 1.888], [1.259, 4.451, 1.888], [2.518, 0.0, 1.888], [1.259, 8.011, 1.888], [1.259, 5.341, 3.147], [0.0, 2.67, 3.147], [1.259, 8.902, 3.147], [0.0, 6.231, 3.147], [1.259, 1.78, 3.147], [0.0, 9.792, 3.147], [3.777, 5.341, 3.147], [2.518, 2.67, 3.147], [3.777, 8.902, 3.147], [2.518, 6.231, 3.147], [3.777, 1.78, 3.147], [2.518, 9.792, 3.147], [3.771, 0.886, 4.401], [3.776, 4.447, 4.397], [3.776, 8.011, 4.403], [2.52, 7.119, 4.401], [2.513, 3.562, 4.405], [5.035, 3.559, 4.405], [0.001, 7.121, 4.403], [0.004, 10.681, 4.402], [1.259, 0.892, 4.404], [1.26, 4.449, 4.407], [2.512, -0.006, 4.414], [1.26, 8.004, 4.409], [3.757, 1.782, 5.649], [3.783, 5.344, 5.647], [3.787, 8.908, 5.653], [2.505, 2.674, 5.659], [5.03, 2.666, 5.662], [2.53, 6.237, 5.658], [0.014, 6.233, 5.661], [1.252, 1.78, 5.661], [5.036, 9.797, 5.655], [1.263, 5.346, 5.67], [1.266, 8.902, 5.679], [2.51, 9.786, 5.689], [3.718, 0.881, 6.898], [3.796, 4.448, 6.891], [3.819, 8.01, 6.89], [5.01, 0.021, 6.894], [5.01, 3.562, 6.909], [2.499, 3.572, 6.92], [2.571, 7.127, 6.911], [0.043, 7.122, 6.917], [1.227, 0.904, 6.928], [1.26, 4.461, 6.953], [2.489, 10.672, 6.964], [1.296, 8.018, 6.966], [3.665, 1.74, 8.134], [4.9, 2.646, 8.132], [2.644, 6.215, 8.131], [0.018, 9.854, 8.137], [3.851, 5.288, 8.152], [3.807, 8.863, 8.139], [2.409, 2.709, 8.186], [1.141, 1.836, 8.183], [0.089, 6.248, 8.187], [1.352, 5.394, 8.24], [2.57, 9.74, 8.275], [1.24, 8.955, 8.269], [3.779, 4.323, 9.337], [3.766, 0.82, 9.345], [2.824, 6.941, 9.334], [4.679, 3.286, 9.372], [3.788, 7.884, 9.324], [0.04, 0.161, 9.353], [0.048, 7.198, 9.366], [1.013, 1.132, 9.41], [2.447, 3.687, 9.436], [1.511, 4.757, 9.542], [0.921, 8.304, 9.549], [2.918, 10.383, 9.57], [4.482, 9.307, 10.936], [2.358, 1.392, 10.94], [1.732, 6.791, 10.992], [0.046, 4.072, 11.121], [4.756, 0.906, 12.972], [2.121, 9.414, 13.138], [2.288, 4.568, 13.115], [4.554, 6.715, 13.169], [4.752, 3.747, 14.519], [2.208, 1.73, 14.408], [4.674, 9.078, 14.883], [2.15, 7.085, 14.933], [4.692, 6.318, 16.458], [2.175, 9.86, 16.405], [2.219, 4.345, 16.283], [4.712, 1.138, 16.239], [4.715, 9.086, 18.054], [2.188, 7.09, 18.103], [4.714, 3.746, 18.103], [2.188, 1.75, 18.047], [4.689, 0.981, 19.696], [2.172, 4.528, 19.749], [2.216, 9.689, 19.874], [4.709, 6.494, 19.925], [4.671, 3.749, 21.269], [2.146, 1.755, 21.22], [4.747, 9.111, 21.654], [2.202, 7.088, 21.753]]}}], "notes_on_the_results": {"notes": ["the search could add or remove atoms at the chemical potentials given, as if from a reservoir, and the interface energy includes what that gained; had the two crystals been their only source, with pure elements left over, the same cells would give 3.77 J/m², or less if those elements reacted in turn"]}, "run_times": ["structure search with the learned potential PET-MAD (228 atoms): 1,092 s on 16 vCPUs (Intel Xeon).", "r²SCAN relaxation in our DFT code (228 atoms): 793 s on 16 vCPUs (Intel Xeon).", "r²SCAN single point in our DFT code (228 atoms): 2,098 s on 16 vCPUs (Intel Xeon)."]}